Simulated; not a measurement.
{"formula": "Bi3SbS6", "space_group": "P2_1/m", "property": "infrared spectrum", "method": {"name": "r²SCAN+rVV10, from the harmonic vibrations at Γ and the Born charges, with the response to a field in r²SCAN", "program": "dft", "known_error": "In our tests of r²SCAN on 200 measured infrared and Raman lines of 41 crystals, half of the frequencies were within 1.6% and nine in ten within 7%, soft ones worst, but no intensity was compared with a measurement."}, "notes": ["By symmetry, the optical modes are 20Ag + 10Bg, seen in Raman spectra alone; and 9Au + 18Bu, seen in infrared spectra alone.", "Only a few kinds of bond are examined in naming a mode's motion, so it may also stretch others.", "The lines are at their harmonic, transverse frequencies. Stability away from Γ wasn't calculated. Intensities are areas, averaged over directions and for a mole of the formula as it's written. A relative one has the largest as 100, and is null where symmetry forbids the line. Brackets give the direction of the field that is absorbed. Only the main shares of the kinetic energy are given.", "The values leave out spin–orbit coupling.", "The remaining notes are on the crystal's structure and ground state.", "Without spin–orbit coupling, the gap in r²SCAN+rVV10 of a compound of Pb, Bi or Po can be far wider than the real one, as it is in PbTe and Bi₂Te₃.", "With spin–orbit coupling a gap in r²SCAN+rVV10 is usually too narrow, so it needn't be nearer the real one than the gap without."], "caution": "Some of these results are doubtful; see the notes after them.", "values": {"infrared_active_lines": 27, "strongest_line_cm-1": 94, "its_intensity_km_per_mol": 2899, "total_intensity_km_per_mol": 8302, "highest_polar_longitudinal_frequency_cm-1": 312, "lines": [{"frequency_cm-1": 15, "symmetry": "Au (∥ b)", "relative_intensity": 0, "raman_active": false, "kinetic_energy": "Bi 74%, S 18%"}, {"frequency_cm-1": 28, "symmetry": "Bg", "relative_intensity": null, "raman_active": true, "kinetic_energy": "Bi 57%, Sb 35%"}, {"frequency_cm-1": 32, "symmetry": "Bu (⊥ b)", "relative_intensity": 0, "raman_active": false, "kinetic_energy": "Bi 79%"}, {"frequency_cm-1": 36, "symmetry": "Bu (⊥ b)", "relative_intensity": 1, "raman_active": false, "kinetic_energy": "Bi 67%, S 20%"}, {"frequency_cm-1": 39, "symmetry": "Bg", "relative_intensity": null, "raman_active": true, "kinetic_energy": "Sb 59%, Bi 35%"}, {"frequency_cm-1": 40, "symmetry": "Ag", "relative_intensity": null, "raman_active": true, "kinetic_energy": "Bi 58%, Sb 30%"}, {"frequency_cm-1": 43, "symmetry": "Au (∥ b)", "relative_intensity": 4, "raman_active": false, "kinetic_energy": "Bi 69%, Sb 23%"}, {"frequency_cm-1": 46, "symmetry": "Ag", "relative_intensity": null, "raman_active": true, "kinetic_energy": "Bi 78%"}, {"frequency_cm-1": 47, "symmetry": "Ag", "relative_intensity": null, "raman_active": true, "kinetic_energy": "Bi 83%, S 17%"}, {"frequency_cm-1": 47, "symmetry": "Au (∥ b)", "relative_intensity": 4, "raman_active": false, "kinetic_energy": "Sb 51%, Bi 43%"}, {"frequency_cm-1": 50, "symmetry": "Bg", "relative_intensity": null, "raman_active": true, "kinetic_energy": "Bi 95%"}, {"frequency_cm-1": 52, "symmetry": "Bg", "relative_intensity": null, "raman_active": true, "kinetic_energy": "Bi 93%"}, {"frequency_cm-1": 53, "symmetry": "Ag", "relative_intensity": null, "raman_active": true, "kinetic_energy": "Bi 67%, Sb 22%"}, {"frequency_cm-1": 58, "symmetry": "Bu (⊥ b)", "relative_intensity": 7, "raman_active": false, "kinetic_energy": "Bi 64%, S 19%, Sb 16%"}, {"frequency_cm-1": 73, "symmetry": "Bu (⊥ b)", "relative_intensity": 5, "raman_active": false, "kinetic_energy": "Sb 43%, Bi 37%, S 19%"}, {"frequency_cm-1": 85, "symmetry": "Ag", "relative_intensity": null, "raman_active": true, "kinetic_energy": "Bi 54%, Sb 34%"}, {"frequency_cm-1": 89, "symmetry": "Ag", "relative_intensity": null, "raman_active": true, "kinetic_energy": "Bi 60%, Sb 23%, S 17%"}, {"frequency_cm-1": 94, "symmetry": "Bu (⊥ b)", "relative_intensity": 2, "raman_active": false, "kinetic_energy": "Bi 84%"}, {"frequency_cm-1": 94, "symmetry": "Au (∥ b)", "relative_intensity": 100, "raman_active": false, "kinetic_energy": "S 76%, Bi 23%", "motion": "stretches Bi–S"}, {"frequency_cm-1": 95, "symmetry": "Ag", "relative_intensity": null, "raman_active": true, "kinetic_energy": "Bi 55%, Sb 33%"}, {"frequency_cm-1": 100, "symmetry": "Bu (⊥ b)", "relative_intensity": 2, "raman_active": false, "kinetic_energy": "Sb 46%, Bi 39%"}, {"frequency_cm-1": 110, "symmetry": "Ag", "relative_intensity": null, "raman_active": true, "kinetic_energy": "Bi 69%, S 27%"}, {"frequency_cm-1": 115, "symmetry": "Bg", "relative_intensity": null, "raman_active": true, "kinetic_energy": "S 90%", "motion": "stretches Bi–S"}, {"frequency_cm-1": 127, "symmetry": "Au (∥ b)", "relative_intensity": 16, "raman_active": false, "kinetic_energy": "S 86%", "motion": "stretches Bi–S"}, {"frequency_cm-1": 134, "symmetry": "Bu (⊥ b)", "relative_intensity": 23, "raman_active": false, "kinetic_energy": "S 85%"}, {"frequency_cm-1": 135, "symmetry": "Ag", "relative_intensity": null, "raman_active": true, "kinetic_energy": "S 76%, Bi 23%", "motion": "stretches Bi–S"}, {"frequency_cm-1": 141, "symmetry": "Bu (⊥ b)", "relative_intensity": 49, "raman_active": false, "kinetic_energy": "S 84%", "motion": "stretches Bi–S"}, {"frequency_cm-1": 152, "symmetry": "Ag", "relative_intensity": null, "raman_active": true, "kinetic_energy": "S 89%"}, {"frequency_cm-1": 163, "symmetry": "Bg", "relative_intensity": null, "raman_active": true, "kinetic_energy": "S 99%", "motion": "stretches Bi–S"}, {"frequency_cm-1": 181, "symmetry": "Au (∥ b)", "relative_intensity": 6, "raman_active": false, "kinetic_energy": "S 94%", "motion": "stretches Bi–S"}, {"frequency_cm-1": 184, "symmetry": "Bu (⊥ b)", "relative_intensity": 30, "raman_active": false, "kinetic_energy": "S 79%, Bi 17%", "motion": "stretches Bi–S"}, {"frequency_cm-1": 186, "symmetry": "Ag", "relative_intensity": null, "raman_active": true, "kinetic_energy": "S 94%", "motion": "stretches Bi–S"}, {"frequency_cm-1": 191, "symmetry": "Bg", "relative_intensity": null, "raman_active": true, "kinetic_energy": "S 94%", "motion": "stretches Bi–S"}, {"frequency_cm-1": 196, "symmetry": "Ag", "relative_intensity": null, "raman_active": true, "kinetic_energy": "S 93%", "motion": "stretches Bi–S"}, {"frequency_cm-1": 197, "symmetry": "Bu (⊥ b)", "relative_intensity": 11, "raman_active": false, "kinetic_energy": "S 85%", "motion": "stretches Bi–S"}, {"frequency_cm-1": 201, "symmetry": "Au (∥ b)", "relative_intensity": 0, "raman_active": false, "kinetic_energy": "S 100%", "motion": "stretches Bi–S"}, {"frequency_cm-1": 207, "symmetry": "Bg", "relative_intensity": null, "raman_active": true, "kinetic_energy": "S 98%", "motion": "stretches Bi–S"}, {"frequency_cm-1": 213, "symmetry": "Bg", "relative_intensity": null, "raman_active": true, "kinetic_energy": "S 98%", "motion": "stretches Bi–S"}, {"frequency_cm-1": 214, "symmetry": "Bu (⊥ b)", "relative_intensity": 3, "raman_active": false, "kinetic_energy": "S 94%", "motion": "stretches Bi–S"}, {"frequency_cm-1": 216, "symmetry": "Au (∥ b)", "relative_intensity": 0, "raman_active": false, "kinetic_energy": "S 95%", "motion": "stretches Bi–S"}, {"frequency_cm-1": 220, "symmetry": "Au (∥ b)", "relative_intensity": 0, "raman_active": false, "kinetic_energy": "S 98%", "motion": "stretches Bi–S"}, {"frequency_cm-1": 224, "symmetry": "Ag", "relative_intensity": null, "raman_active": true, "kinetic_energy": "S 96%", "motion": "stretches Bi–S"}, {"frequency_cm-1": 229, "symmetry": "Bg", "relative_intensity": null, "raman_active": true, "kinetic_energy": "S 97%"}, {"frequency_cm-1": 231, "symmetry": "Bu (⊥ b)", "relative_intensity": 5, "raman_active": false, "kinetic_energy": "S 92%", "motion": "stretches Bi–S"}, {"frequency_cm-1": 244, "symmetry": "Ag", "relative_intensity": null, "raman_active": true, "kinetic_energy": "S 89%", "motion": "stretches Bi–S"}, {"frequency_cm-1": 245, "symmetry": "Bu (⊥ b)", "relative_intensity": 3, "raman_active": false, "kinetic_energy": "S 91%", "motion": "stretches Bi–S"}, {"frequency_cm-1": 247, "symmetry": "Ag", "relative_intensity": null, "raman_active": true, "kinetic_energy": "S 91%"}, {"frequency_cm-1": 249, "symmetry": "Bu (⊥ b)", "relative_intensity": 0, "raman_active": false, "kinetic_energy": "S 92%", "motion": "stretches Bi–S"}, {"frequency_cm-1": 255, "symmetry": "Ag", "relative_intensity": null, "raman_active": true, "kinetic_energy": "S 89%", "motion": "stretches Bi–S"}, {"frequency_cm-1": 261, "symmetry": "Bu (⊥ b)", "relative_intensity": 7, "raman_active": false, "kinetic_energy": "S 90%"}, {"frequency_cm-1": 266, "symmetry": "Ag", "relative_intensity": null, "raman_active": true, "kinetic_energy": "S 89%", "motion": "stretches Bi–S"}, {"frequency_cm-1": 270, "symmetry": "Bu (⊥ b)", "relative_intensity": 3, "raman_active": false, "kinetic_energy": "S 94%", "motion": "stretches Bi–S"}, {"frequency_cm-1": 277, "symmetry": "Ag", "relative_intensity": null, "raman_active": true, "kinetic_energy": "S 93%", "motion": "stretches Bi–S"}, {"frequency_cm-1": 280, "symmetry": "Ag", "relative_intensity": null, "raman_active": true, "kinetic_energy": "S 92%", "motion": "stretches Bi–S"}, {"frequency_cm-1": 285, "symmetry": "Bu (⊥ b)", "relative_intensity": 0, "raman_active": false, "kinetic_energy": "S 93%", "motion": "stretches Bi–S"}, {"frequency_cm-1": 301, "symmetry": "Ag", "relative_intensity": null, "raman_active": true, "kinetic_energy": "S 90%", "motion": "stretches Sb–S"}, {"frequency_cm-1": 304, "symmetry": "Bu (⊥ b)", "relative_intensity": 3, "raman_active": false, "kinetic_energy": "S 85%", "motion": "stretches Sb–S"}]}, "structure": {"cell": {"a": 11.704, "b": 3.963, "c": 11.736, "beta": 107.53}, "sites": [["Bi", "2e", 0.0379, 0.25, 0.335], ["Bi", "2e", 0.4245, 0.25, 0.8485], ["Bi", "2e", 0.6555, 0.25, 0.571], ["Sb", "2e", 0.8138, 0.25, 0.0152], ["S", "2e", 0.0436, 0.25, 0.8898], ["S", "2e", 0.2293, 0.25, 0.2636], ["S", "2e", 0.3933, 0.25, 0.0678], ["S", "2e", 0.4298, 0.25, 0.6042], ["S", "2e", 0.7494, 0.25, 0.2005], ["S", "2e", 0.8746, 0.25, 0.5114]], "relaxed_in": "r²SCAN+rVV10", "starting_structure": "a calculated one from the Alexandria database"}, "ground_state": {"method": "r²SCAN+rVV10", "program": "dft", "energy_above_hull_meV_per_atom": 32, "magnetic_order": "none"}, "notes_on_the_results": {"notes": ["The Born charges, as means over directions and each element's atoms, are 4.89 for Bi, 4.92 for Sb and −3.26 for S. A line's dipole needn't follow from the mean Born charges, since their principal values run from 2.55 to 6.74 for Bi, from 2.46 to 6.75 for Sb and from −6.00 to −1.33 for S.", "The lowest vibration at Γ, at 15 cm⁻¹, is too near zero to tell whether the crystal would distort."]}, "run_times": {"this_property": ["r²SCAN+rVV10 finite-difference Γ-point phonons with their ground state, 2 runs (20 atoms): 6.9 min (48 k-points) and 22 min (192 k-points) on 16 vCPUs (AMD EPYC).", "r²SCAN DFPT permittivity and Born charges with their ground state (20 atoms, 48 k-points, further k-points of its own for the field's response): 11 min on 4 vCPUs (Intel Xeon 6975P-C).", "Together these used 8.5 vCPU-hours."]}}